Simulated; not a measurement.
{"reaction": "Hf(OMe)4(py) → Hf(OMe)4 + pyridine", "what": "Loss of py from tetramethoxo(pyridine)hafnium as a neutral molecule, in the gas", "ligands": {"OMe": "methoxo", "py": "pyridine"}, "about": "Each species is calculated as one uncharged molecule in vacuum, in its lowest form found, whatever its form in a real solid, liquid or vapour. Molecules are chosen to fill series, and some have never been made.", "series": ["Loss of py from M(OMe)4(py) as a neutral molecule, in the gas", "Loss of L from Hf(OMe)4L as a neutral molecule, in the gas", "Loss of py from Hf(py)Z4 as a neutral molecule, in the gas"], "method": {"program": "The DFT code, in Gaussian basis sets, with all electrons and scalar relativity (X2C).", "structures": "Shapes, conformers and spins were searched with the learned potential OrbMol-v2. The lowest few of each spin were then relaxed in PBE0-D3(BJ), which also gave the harmonic vibrations. That used x2c-TZVPPall on C and H, and the energies' basis on other atoms.", "energies": "Single points on those structures, each with a search for lower electronic states, in x2c-TZVPPall (quadruple zeta from K on) with added diffuse functions, and with no counterpoise correction. Open shells are unrestricted, and so is a singlet where that lowers it. Each species has the spin that is lowest in ωB97M-V, which is the main method. ωB97M(2) is a double hybrid.", "CCSD(T)": "On restricted Hartree–Fock orbitals, in x2c-TZVPPall, plus MP2's change on going to x2c-QZVPPall with added diffuse functions. Hf to Hg instead have cc-pwCVTZ-PP and cc-pwCVQZ-PP, with core potentials. The valence is correlated, with any shells just under it, and the rest is frozen. It isn't extrapolated to a complete basis.", "thermal_terms": "An ideal gas at 1 bar, of rigid rotors with PBE0-D3(BJ)'s unscaled harmonic vibrations. The entropy of modes under about 100 cm⁻¹ is damped by Grimme's formula. Only one conformer counts, so entropies and free energies of floppy molecules are rough. All the methods share these terms, and the spin–orbit shift.", "charges_and_bond_orders": "Intrinsic charges and spin populations come from the DFT code's own form of intrinsic atomic orbitals, and bond orders are Wiberg–Mayer indices in similar orbitals.", "spin_orbit_coupling": "Its shift is that of self-consistent two-component PBE0, in a triple-zeta basis with spin–orbit core potentials on heavy atoms. A light degenerate radical has its first-order lowering instead, and a free F, Cl or Br atom has its hydride's shift plus that lowering (an atom's from the DFT code's built-in PBE atom)."}, "check_against_measurements": "This reaction counts as unchecked, as the check had too few cases like it. On 25 measured binding enthalpies of neutral ligands (mostly CO on transition metals, and amines and ethers on group 13), ωB97M-V is off by a mean of 13 kJ/mol (12%), and misses the marks that were set beforehand.", "check_of_the_search": "Of 139 random reactions that were searched again, with 2.5 times the effort and other random starts, 0 of 263 species and 2 of 32 saddles came out over 4 kJ/mol lower. The largest fall in a barrier was 41 kJ/mol (13%). The reaction enthalpies moved by a mean of 0.1 kJ/mol (0.04%). That leaves out 1 whose repeat hadn't ended.", "products_less_reactants": {"enthalpy_at_298_K_kJ_per_mol": {"ωB97M-V": 66.7, "PBE0-D3(BJ)": 61.1, "r²SCAN-D4": 65.6, "ωB97M(2)": 68.7, "CCSD(T)": 66.8}, "agreement": "The 5 values agree on its sign. They span 8 kJ/mol, or 11% of ωB97M-V's.", "its_parts_kJ_per_mol": {"ωB97M-V electronic energy": 71.7, "spin–orbit shift": 0.0, "PBE0-D3(BJ) zero-point energy": -4.7, "heating to 298 K": -0.2}, "PBE0-D3(BJ)_entropy_at_298_K_J_per_mol_K": 164, "ωB97M-V_Gibbs_energy_at_1_bar_kJ_per_mol": {"298 K": 18, "500 K": -16, "700 K": -49}, "D3(BJ)_dispersion's_part_of_PBE0's_value_kJ_per_mol": 21.9}, "the_broken_bond_in_PBE0-D3(BJ)": {"ligand": "py", "distances_Å": {"Hf–N": 2.445}, "bond_order": 0.28, "relaxed_force_constant_N_per_m": 74, "ligand's_intrinsic_charge_e": 0.16, "ligand's_Bader_charge_e": 0.06, "electronic_energy_to_part_the_unrelaxed_fragments_kJ_per_mol": 109, "their_relaxation_afterwards_kJ_per_mol": {"the rest": -42, "the ligand": -1}}, "ceilings_on_the_rate": {"method": "A rough ceiling, as no path was searched: the equilibrium constant, times the rate at which the two products would rejoin if every collision of hard spheres 5 Å across did so, and at most kT/h. A barrier to rejoining, a change of spin or the need to line up makes the real rate lower, perhaps by powers of ten. It's the forward rate alone, in the high-pressure limit, so a small molecule at a reactor's pressure can be far slower, and a surface far faster. The rates aren't checked against measurements, and an error of 10 kJ/mol changes one 8-fold at 300 °C. The methods share their entropies, whose error can be tenfold too, and isn't in the spread.", "200 °C": {"log10_of_the_rate_per_s": {"ωB97M-V": 10.9, "PBE0-D3(BJ)": 11.6, "r²SCAN-D4": 11.1, "ωB97M(2)": 10.7, "CCSD(T)": 10.9}, "spread_across_methods_in_powers_of_ten": 0.8, "in_ωB97M-V": {"set_by": "the products' parting", "ΔH_kJ_per_mol": 64, "log10_of_the_prefactor_of_exp(−ΔH/RT)_per_s": 18.0}}, "300 °C": {"log10_of_the_rate_per_s": {"ωB97M-V": 12.2, "PBE0-D3(BJ)": 12.7, "r²SCAN-D4": 12.3, "ωB97M(2)": 12.0, "CCSD(T)": 12.2}, "spread_across_methods_in_powers_of_ten": 0.7, "in_ωB97M-V": {"set_by": "the products' parting", "ΔH_kJ_per_mol": 63, "log10_of_the_prefactor_of_exp(−ΔH/RT)_per_s": 17.9}}, "400 °C": {"log10_of_the_rate_per_s": {"ωB97M-V": 13.0, "PBE0-D3(BJ)": 13.1, "r²SCAN-D4": 13.1, "ωB97M(2)": 12.9, "CCSD(T)": 13.0}, "spread_across_methods_in_powers_of_ten": 0.3, "at the cap that kT/h sets": ["PBE0-D3(BJ)"], "in_ωB97M-V": {"set_by": "the products' parting", "ΔH_kJ_per_mol": 61, "log10_of_the_prefactor_of_exp(−ΔH/RT)_per_s": 17.8}}}, "species": [{"species": "Hf(OMe)4(py)", "name": "tetramethoxo(pyridine)hafnium", "formula": "C9H17HfNO4", "spin": "singlet", "starts_relaxed": {"by the learned potential": 56, "by DFT, until clearly higher": 2}, "in_PBE0-D3(BJ)": {"bonds_to_the_centre": [{"ligand": "OMe", "count": 2, "distances_Å": {"Hf–O": 1.966}, "bond_order": 0.84, "relaxed_force_constant_N_per_m": 268, "ligand's_intrinsic_charge_e": -0.46}, {"ligand": "OMe", "count": 1, "distances_Å": {"Hf–O": 1.943}, "bond_order": 0.91, "relaxed_force_constant_N_per_m": 318, "ligand's_intrinsic_charge_e": -0.43}, {"ligand": "OMe", "count": 1, "distances_Å": {"Hf–O": 1.924}, "bond_order": 0.98, "relaxed_force_constant_N_per_m": 372, "ligand's_intrinsic_charge_e": -0.38}, {"ligand": "py", "count": 1, "distances_Å": {"Hf–N": 2.445}, "bond_order": 0.28, "relaxed_force_constant_N_per_m": 74, "ligand's_intrinsic_charge_e": 0.16}], "angles_degrees": {"N–Hf–O": [80, 81, 177], "O–Hf–O": [98, 99, 102, 116, 119]}, "centre's_charge_e": {"intrinsic": 1.56, "Bader": 2.69}, "dipole_moment_D": 4.01, "highest_filled_level_eV": -7.01, "orbital_gap_eV": 5.51, "zero_point_energy_kJ_per_mol": 672.1, "entropy_at_298_K_J_per_mol_K": 648, "strongest_harmonic_infrared_bands_[cm⁻¹,km/mol]": [[1169, 489], [1193, 303], [1219, 567], [2982, 389], [3046, 248]], "atoms_Å": "Hf 0.000 0.000 0.000; C -0.429 -2.031 -2.383; O -0.584 -1.522 -1.099; H 0.209 -1.390 -3.002; H -1.400 -2.121 -2.886; H 0.024 -3.029 -2.354; C -2.481 1.720 1.220; O -1.385 1.261 0.518; H -2.845 0.971 1.938; H -3.310 1.960 0.543; H -2.237 2.628 1.783; C 1.495 1.840 -2.289; O 0.953 0.981 -1.353; H 1.520 1.375 -3.282; H 2.522 2.115 -2.023; H 0.908 2.763 -2.365; C 2.844 -0.010 1.377; O 1.478 -0.245 1.274; H 3.065 0.630 2.240; H 3.393 -0.950 1.511; H 3.242 0.487 0.483; C -0.787 -1.232 2.989; C -1.510 -1.831 4.004; C -2.633 -2.572 3.675; C -2.986 -2.690 2.341; C -2.206 -2.059 1.388; N -1.130 -1.339 1.705; H 0.108 -0.653 3.181; H -1.193 -1.716 5.032; H -3.223 -3.053 4.446; H -3.851 -3.263 2.035; H -2.422 -2.128 0.329"}}, {"species": "Hf(OMe)4", "name": "tetramethoxohafnium", "formula": "C4H12HfO4", "spin": "singlet", "starts_relaxed": {"by the learned potential": 32, "by DFT, until clearly higher": 1}, "in_PBE0-D3(BJ)": {"bonds_to_the_centre": [{"ligand": "OMe", "count": 4, "distances_Å": {"Hf–O": 1.915}, "bond_order": 0.96, "relaxed_force_constant_N_per_m": 408, "ligand's_intrinsic_charge_e": -0.39}], "angles_degrees": {"O–Hf–O": [109, 110]}, "centre's_charge_e": {"intrinsic": 1.58, "Bader": 2.69}, "dipole_moment_D": 0.06, "highest_filled_level_eV": -7.51, "orbital_gap_eV": 7.24, "zero_point_energy_kJ_per_mol": 433.2, "entropy_at_298_K_J_per_mol_K": 530, "strongest_harmonic_infrared_bands_[cm⁻¹,km/mol]": [[210, 117], [489, 280], [1229, 2054], [3002, 508], [3067, 325]], "atoms_Å": "Hf 0.000 0.000 0.000; C -1.729 -0.359 2.786; O -1.004 -0.218 1.616; H -2.666 -0.895 2.602; H -1.158 -0.920 3.533; H -1.976 0.620 3.212; C -1.537 -1.519 -2.493; O -0.899 -0.893 -1.437; H -1.780 -0.801 -3.283; H -0.901 -2.298 -2.926; H -2.470 -1.989 -2.163; C 3.018 -1.276 0.395; O 1.749 -0.748 0.228; H 3.200 -2.086 -0.318; H 3.142 -1.680 1.406; H 3.783 -0.508 0.240; C 0.259 3.214 -0.699; O 0.148 1.866 -0.403; H 1.310 3.503 -0.807; H -0.257 3.451 -1.635; H -0.182 3.825 0.096"}}, {"species": "pyridine", "name": "pyridine", "formula": "C5H5N", "smiles": "c1ccncc1", "spin": "singlet"}], "run_times": ["search over shapes, conformers and spins, with the learned potential OrbMol-v2, 3 runs (11 to 32 atoms): 12 to 530 s each on 4 vCPUs (AMD EPYC).", "PBE0-D3(BJ) relaxations and vibrations, in the DFT code (32 atoms): 911 s on 16 vCPUs (Intel Xeon).", "single points in four functionals, with PBE0's charges and bond orders, in the DFT code (32 atoms): 195 s on 16 vCPUs (AMD EPYC).", "PBE0-D3(BJ) relaxations and vibrations, in the DFT code (21 atoms): 184 s on 8 vCPUs (AMD EPYC).", "single points in four functionals, with PBE0's charges and bond orders, in the DFT code (21 atoms): 114 s on 8 vCPUs (AMD EPYC).", "PBE0-D3(BJ) relaxations and vibrations, in the DFT code (11 atoms): 23 s on 4 vCPUs (AMD EPYC).", "single points in four functionals, with PBE0's charges and bond orders, in the DFT code (11 atoms): 44 s on 4 vCPUs (AMD EPYC).", "PBE0 single points without and with spin–orbit coupling, in the DFT code (32 atoms): 26 s on 16 vCPUs (AMD EPYC).", "CCSD(T) in a triple-zeta basis, and MP2 in a quadruple-zeta one, in the DFT code (32 atoms): 79 s on one H200.", "PBE0 single points without and with spin–orbit coupling, in the DFT code (21 atoms): 9 s on 8 vCPUs (AMD EPYC).", "CCSD(T) in a triple-zeta basis, and MP2 in a quadruple-zeta one, in the DFT code (21 atoms): 528 s on 32 vCPUs (AMD EPYC).", "PBE0 single points without and with spin–orbit coupling, in the DFT code (11 atoms): 5 s on 4 vCPUs (AMD EPYC).", "CCSD(T) in a triple-zeta basis, and MP2 in a quadruple-zeta one, in the DFT code (11 atoms): 17 s on 16 vCPUs (AMD EPYC).", "PBE0-D3(BJ) single points of the two unrelaxed fragments, in the DFT code (21 atoms): 30 s on 8 vCPUs (AMD EPYC)."]}